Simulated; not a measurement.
{"formula": "Nb2Co2Ga", "space_group": "P4/mbm", "property": "relaxed structure and formation energy", "method": {"name": "r²SCAN", "program": "dft", "known_error": "On magnetic metals in our tests, it missed measured formation enthalpies by 0.08 eV per atom and volumes by 2% on average. Its competing phases and elements may have used any of our builds. Put on one zero, their energies agreed within 0.13 meV per atom in nine of ten, but about one magnetic run in fifty ended in another state."}, "notes": ["A learned potential took the relaxation's first steps, and DFT finished it. No distortion of lower symmetry was looked for, except any that an order of spins or orbitals brings, so the crystal may be unstable against one.", "The hull is built from a list of measured and predicted phases of these elements, in the same method. Most of those were relaxed by a learned potential and then loosely by DFT, which in a few left the potential's cell as it was.", "In our tests the cohesive energies of 22 transition metals missed by 0.4 eV per atom on average, and a compound carries its elements' errors in proportion.", "The states at the Fermi level are averaged over about 0.1 eV.", "The formation energy is relative to bcc Nb, ferromagnetic fcc Co (lower in r²SCAN than its usual form) and α-Ga.", "Our list of phases has no other structure of this formula, so none was compared.", "r²SCAN puts the magnetic metals Cr, Fe and Co too low in energy beside many of their compounds, so one that has been made can seem unstable, most of all where that element is among its competing phases. In our tests, the formation energies of CoSb, Co₂P, Zr₂Co, HfCo₂, FeGe, FeSi and Cr₃Si lay about 0.1 to 0.2 eV per atom above measured ones, but those of Pt's alloys with Cr or Fe (CrPt₃, FePt, FePt₃ and Fe₃Pt) lay about as far below.", "r²SCAN can give a metal moments that are too large, or that the real one lacks, and can choose the wrong order."], "values": {"formation_energy_eV_per_atom": -0.17, "energy_above_hull_meV_per_atom": 126, "cohesive_energy_eV_per_atom": 5.2, "band_gap_eV": 0.0, "states_at_fermi_level_per_eV_per_atom": 0.43, "unenhanced_sommerfeld_coefficient_mJ_per_K2_per_mol_of_atoms": 1.01, "density_g_per_cm3": 8.6, "volume_Å3_per_atom": 14.41, "magnetic_order": "antiferromagnetic", "kind_of_order_is_decided_in_this_method": true, "net_moment_μB_per_formula_unit": 0.0, "dimensions_of_bonding": 3, "is_polar": false, "nearest_neighbours_Å": {"Nb–Co": 2.47, "Co–Ga": 2.68}, "neighbours": {"Nb": "6 Co (2 at 2.47 and 4 at 2.59 Å), 4 Ga at 2.96 Å and 2 Nb at 3.09 Å", "Co": "6 Nb (2 at 2.47 and 4 at 2.59 Å), 1 Co at 2.49 Å and 2 Ga at 2.68 Å", "Ga": "4 Co at 2.68 Å, 8 Nb at 2.96 Å and 2 Ga at 3.09 Å"}, "lowest_mixture_of_other_formulas": [{"formula": "Co2NbGa", "space_group": "Fm-3m", "share_of_atoms": 0.48, "formation_energy_eV_per_atom": -0.344, "structure_is_from": "the Materials Project"}, {"formula": "NbCo", "space_group": "Pm-3m", "share_of_atoms": 0.32, "formation_energy_eV_per_atom": -0.127, "structure_is_from": "the Materials Project"}, {"formula": "Nb3Ga2", "space_group": "P4/mbm", "share_of_atoms": 0.2, "formation_energy_eV_per_atom": -0.449, "structure_is_from": "the Materials Project"}], "energy_above_that_mixture_meV_per_atom": 126}, "structure": {"cell": {"a": 6.825, "c": 3.094}, "sites": [["Nb", "4g", 0.1718, 0.6718, 0], ["Co", "4h", 0.3709, 0.8709, 0.5], ["Ga", "2b", 0, 0, 0.5]], "relaxed_in": "r²SCAN", "before_relaxation": {"source": "a calculated one from the Alexandria database", "space_group": "P4/mbm", "cell": {"a": 6.834, "c": 3.123}, "sites": [["Nb", "4g", 0.1744, 0.6744, 0], ["Co", "4h", 0.3725, 0.8725, 0.5], ["Ga", "2b", 0, 0, 0.5]]}}, "run_times": {"relaxation_and_ground_state": ["The learned potential PET-OMat, first guess at the structure, which DFT may not use (10 atoms): 9 s on 4 vCPUs (AMD EPYC).", "r²SCAN single point, 8 runs (10 atoms): from 6 s (288 k-points, light settings) to 42 s (600 k-points, spin-polarised) on 4 vCPUs (Intel Xeon), summing to 2.9 min.", "r²SCAN single point, 7 runs (spin-polarised): from 10 s (20 atoms, 144 k-points, light settings) to 37 s (20 atoms, 160 k-points, light settings) on 16 vCPUs (Intel Xeon), summing to 2.4 min.", "r²SCAN relaxation, 2 runs (10 atoms, 252 k-points, spin-polarised, 5 steps): 13 to 19 s each on 16 vCPUs (Intel Xeon).", "r²SCAN single point (20 atoms, 160 k-points, spin-polarised, light settings): 1.7 min on 16 vCPUs (Intel Xeon).", "r²SCAN single point with band energies (10 atoms, 550 k-points, bands at 262 k-points, spin-polarised): 44 s on 16 vCPUs (Intel Xeon).", "Together these used 97 vCPU-minutes."]}}